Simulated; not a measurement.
{"formula": "Tl4ThTe4", "space_group": "C2/m", "property": "electric field gradients and quadrupole couplings", "method": {"name": "r²SCAN+rVV10", "program": "dft", "known_error": "In our tests on 74 crystals, 83 quadrupole couplings of various elements lay typically 10% from the measured ones, and within 25% four times in five, though small ones can be far off."}, "notes": ["The gradients are for atoms at rest. Vzz is the tensor's principal value of largest size. A coupling is the size of eQVzz/h, for the isotope's tabulated quadrupole moment Q (Stone, IAEA, INDC(NDS)-0833, 2021). A site's number counts its element's sites in the structure's order.", "Spin–orbit coupling is left out, which can move the gradients at and beside Tl, Th and Te. In our tests it moved some heavy elements' by next to nothing, and Bi's in Bi₂Se₃ by over half.", "We haven't compared a gradient at Tl1, Tl2 and Th with measurement, so the known error doesn't cover it.", "The remaining notes are on the crystal's structure and ground state.", "The gap in r²SCAN+rVV10 is typically 20 to 30% too narrow, by our tests.", "With spin–orbit coupling a gap in r²SCAN+rVV10 is usually too narrow, so it needn't be nearer the real one than the gap without."], "caution": "Some of these results are doubtful; see the notes after them.", "values": {"sites": {"Tl1": {"Vzz_1e21_V_per_m2": -2.51, "asymmetry": 0.27}, "Tl2": {"Vzz_1e21_V_per_m2": 8.38, "asymmetry": 0.79}, "Th": {"Vzz_1e21_V_per_m2": 8.21, "asymmetry": 0.95, "Vzz_axis": "at 90° to its shortest bond (to Te)", "isotope": "229Th", "quadrupole_coupling_size_MHz": 618, "highest_NQR_line_MHz": 165}, "Te1": {"Vzz_1e21_V_per_m2": -17.0, "asymmetry": 0.04}, "Te2": {"Vzz_1e21_V_per_m2": 12.7, "asymmetry": 0.05}}}, "structure": {"cell": {"a": 14.793, "b": 4.615, "c": 10.99, "beta": 119.44}, "sites": [["Tl", "4i", 0.1892, 0, 0.7507], ["Tl", "4i", 0.4244, 0, 0.5953], ["Th", "2a", 0, 0, 0], ["Te", "4i", 0.1755, 0, 0.3093], ["Te", "4i", 0.3852, 0, 0.0658]], "relaxed_in": "r²SCAN+rVV10", "starting_structure": "a calculated one from the Alexandria database"}, "ground_state": {"method": "r²SCAN+rVV10", "program": "dft", "energy_above_hull_meV_per_atom": 11, "magnetic_order": "none"}, "notes_on_the_results": {"notes": ["Where the asymmetry is near 1, Vzz's sign and axis say little."]}, "run_times": {"this_property": ["r²SCAN+rVV10 single point with electric field gradients (9 atoms, 120 k-points): 51 s on 4 vCPUs (Intel Xeon)."]}}